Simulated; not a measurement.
{"formula": "Sc2HfGe2", "space_group": "P4/mbm", "property": "orbital make-up of the electronic states", "method": {"name": "r²SCAN, with Löwdin's projections of the states", "program": "our DFT code", "known_error": "In our tests on 61 crystals, our DFT code and VASP agreed within 0.05 eV on a centre and 1 point on a share nine times in ten, but another choice of orbitals often changes a share by 10 to 60% of itself, and typically moves a centre by 0.1 eV, or by 0.3 for an early metal's d and 0.7 for a metal's p."}, "notes": ["Our DFT code projects the states on free atoms' orbitals, made orthogonal by Löwdin's method, and our own script averages over energy, so counts and shares are approximate.", "A shell's centre is the mean energy of the middle 80% of its filled states, over all its element's atoms, and its marks are the means around their 10% and 90% points. Its count includes its share of the bonds, so a formally empty shell has one too.", "Energies are from the Fermi level, and states are counted down to −17 eV. A shell may have gaps between its marks, so its centre is a mean and needn't be a level. Weight in a distant band can pull a mark far out, and the centre too.", "Densities of states are of both spins, and are converged to about 5%, except beside narrow peaks and in dips. Those at the Fermi level are averaged over about 0.1 eV, so beside a steep edge they take in its tail.", "The rest of the states lies in shells that aren't named, such as most elements' outer s, or in no orbital, as between the atoms. Most metals' empty p shells aren't projected on, so their neighbours' counts and shares take in part of that weight.", "The d shell of Sc is wide enough to take in part of the neighbours' states, so its weight in the filled states and at the Fermi level can be too high.", "These states are calculated without spin–orbit coupling, which would split Hf 5d."], "structure": {"cell": {"a": 7.135, "c": 3.868}, "sites": [["Sc", "4g", 0.1681, 0.6681, 0], ["Hf", "2b", 0, 0, 0.5], ["Ge", "4h", 0.3641, 0.8641, 0.5]], "relaxed_in": "r²SCAN", "starting_structure": "a calculated one from the Alexandria database"}, "values": {"filled_shells": {"Sc 3d": {"electrons_per_atom": 1.9, "centre_eV": -1.59, "lower_mark_eV": -5.6, "upper_mark_eV": -0.2}, "Hf 5d": {"electrons_per_atom": 3.0, "centre_eV": -1.53, "lower_mark_eV": -5.5, "upper_mark_eV": -0.2}, "Ge 4s": {"electrons_per_atom": 1.4, "centre_eV": -8.67, "lower_mark_eV": -10.1, "upper_mark_eV": -5.7}, "Ge 4p": {"electrons_per_atom": 3.2, "centre_eV": -2.58, "lower_mark_eV": -4.9, "upper_mark_eV": -0.8}}, "states_at_the_fermi_level_per_eV_per_atom": 0.84, "mean_states_per_eV_per_atom_in_ranges_from_the_fermi_level": {"−1.5 to 0 eV": 0.71, "−0.3 to 0 eV": 0.9, "0 to 0.3 eV": 0.63, "0 to 1.5 eV": 0.53}, "shares_at_the_fermi_level_percent": {"Hf 5d": 40, "Sc 3d": 37, "Ge 4p": 14, "Ge 4s": 1, "the rest": 9}, "states_at_the_fermi_level_per_eV_per_atom_of_its_element": {"Sc 3d": 0.77, "Hf 5d": 1.65, "Ge 4s": 0.015, "Ge 4p": 0.29}}, "ground_state": {"method": "r²SCAN", "program": "our DFT code", "energy_above_hull_meV_per_atom": 96, "magnetic_order": "none"}, "notes_on_the_results": {"notes": ["Within 1.5 eV of the Fermi level the density of states, per eV and atom and averaged over about 0.1 eV, is highest (1.33) at −0.60 eV. It stays above half of that from −0.78 to +0.13 eV. Within 1.5 eV of the Fermi level it is lowest (0.19) at −1.00 eV."]}, "run_times": {"this_property": ["Our DFT code, r²SCAN single point with density of states (10 atoms, 225 k-points, 1,377-point k-mesh for the density of states): 14 s on 16 vCPUs (AMD EPYC)."]}}